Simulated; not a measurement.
{"formula": "MgAg4In", "space_group": "C2/m", "property": "plasma frequency and Fermi velocity", "method": {"name": "r²SCAN", "program": "The DFT code and BoltzTraP2 26.3.1", "known_error": "In our tests on 28 metals, its plasma frequencies missed the measured ones by 13% in the median and were mostly too high, most of all in the magnets Fe and FeSn, at 1.7 and 2.6 times the measured."}, "notes": ["BoltzTraP2 interpolated the bands from 592 irreducible k-points. The sums over the Fermi surface are at 300 K, without spin–orbit coupling. The plasma frequency is Drude's, unscreened. All electrons are taken to have one mean free path λ, which isn't calculated. Correlations that make electrons heavier are left out."], "structure": {"cell": {"a": 4.882, "b": 9.273, "c": 4.876, "beta": 98.36}, "sites": [["Mg", "2a", 0, 0, 0], ["Ag", "4g", 0, 0.3315, 0], ["Ag", "4h", 0, 0.1662, 0.5], ["In", "2d", 0, 0.5, 0.5]], "relaxed_in": "r²SCAN", "starting_structure": "a calculated one from the Alexandria database"}, "values": {"plasma_frequency_eV": 7.94, "rms_fermi_velocity_1e5_m_per_s": 13.2, "resistivity_times_mean_free_path_1e-16_ohm_m2": 10.5, "lowest_plasma_frequency_eV": 7.7, "highest_plasma_frequency_eV": 8.38, "resistivity_times_mean_free_path_along_best_axis_1e-16_ohm_m2": 9.66, "resistivity_times_mean_free_path_along_worst_axis_1e-16_ohm_m2": 11.2}, "ground_state": {"method": "r²SCAN", "program": "dft", "energy_above_hull_meV_per_atom": 7, "magnetic_order": "none"}, "notes_on_the_results": {"notes": ["The plasma frequency is 8.38 eV at 15° from c, 7.73 at 15° from the normal to the bc plane and 7.70 along b, with a root mean square of 7.94. On their own k-mesh, these sums have 0.25 states per eV and atom at the Fermi level.", "The resistivity times λ is 9.66 × 10⁻¹⁶ Ω m² at 18° from c, 10.8 at 18° from the normal to the bc plane and 11.2 along b, with a harmonic mean of 10.5."]}, "run_times": {"this_property": ["r²SCAN single point with band energies, 3 runs (6 atoms, 432 k-points): from 11 s (bands at 214 k-points) to 16 s (bands at 592 k-points) on 16 vCPUs (AMD EPYC), summing to 42 s.", "BoltzTraP2, band interpolation and Boltzmann transport, 2 runs (6 atoms, 4 bands): 9 s (214 irreducible k-points) and 10 s (592 irreducible k-points) on 4 vCPUs (Intel Xeon).", "Together these used 12 vCPU-minutes."]}}